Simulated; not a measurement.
{"formula": "GaAl3P4", "space_group": "P-43m", "property": "a dopant's or impurity's charge states, levels and formation energy", "of": {"defect": "Si on Ga's site"}, "series": ["Guests on Ga's site in GaAl3P4 (P-43m)", "Si on Ga's site in different crystals"], "results": {"r²SCAN": {"method": {"name": "r²SCAN supercell at one k-point, searched from several starting structures in PBEsol, corrected for its size, and set against HSE06's band edges, with the energies of the states that are stable or nearly so from a larger supercell of 96 atoms", "program": "VASP 6.6.1 for the supercells and the alignment of the band edges, and our DFT code for the host's permittivities, gap in HSE06 and competing phases, with our own scripts for the search, the relaxations and the size correction", "known_error": "As it's run here, 16 levels of single donors were 0.12 eV from measured ones on average, or 39% of their mean depth. It gave no value for 4 more, which may be the harder ones. The tests of the method as it's run here weren't blind: the calculation, and our rules for which values count, were refined after results on those cases had been seen, though nothing was fitted to them. With earlier builds and no larger supercell, a blind test missed our pass mark on 20 donors, whose depths were 0.15 eV from measured ones on average (75% of the mean depth). Formation energies were checked only for 8 interstitial 3d metals in Si, and were 0.43 eV (16%) from measured ones on average, and mostly too low.", "formation_energies": "They are VASP's, all shifted by under 0.01 eV, which is our DFT code's difference from it on single points at a charge of +1, each with its own elements. That is because VASP's PAW files here are lighter."}, "values": {"host_band_gap_in_HSE06_eV": 2.31, "stable_charges": [1, 0], "transition_levels": [{"charges": "+1/0", "rests_on": "a hydrogen-like model with r²SCAN's band mass", "above_valence_band_eV": 2.16, "below_conduction_band_eV": 0.15, "kind": "shallow donor"}], "formation_energy_with_fermi_level_at_valence_band_top_eV": {"+1": -1.18, "0": 0.98, "-1": 3.83}, "formation_energy_with_fermi_level_in_mid_gap_eV": -0.03, "growth_for_these_energies": {"favours_the_defect": "most", "chemical_potentials_from_elements_at_0_K_eV": {"Si": -0.25, "Ga": -0.94}, "in_equilibrium_with": ["solid SiP from the Materials Project", "solid GaP from the Materials Project"]}}, "bader_charges": {"method": "Bader's partition of r²SCAN's density in our DFT code, on VASP's structures and spins, in units of e. They are usually much smaller than formal charges.", "by_the_cell's_charge": {"+1": {"guest": 2.07, "atom_that_it_replaces": 0.93, "nearest_neighbours": [{"element": "P", "count": 4, "mean_charge": -2.01, "in_the_perfect_crystal": -1.89}]}}}, "second_code": {"method": "Our DFT code repeated the stable states in r²SCAN as single points on VASP's structures and spins, with its own PAW files and its own energies of the elements. It then searched each for a lower electronic state, with the spin free and the atoms held. The structures, the band edges, any change in a larger supercell and any hydrogen-like estimate are taken from the first calculation, so those aren't checked.", "formation_energy_from_the_elements_in_mid_gap": {"VASP_eV": 0.66, "dft_eV": 0.66, "difference_as_percent": 0.0}, "search_by_charge": {"+1": "It found no state more than 0.05 eV lower."}}}, "HSE06": {"method": {"name": "HSE06 supercell at one k-point, with the atoms relaxed from where r²SCAN left them after a search in PBEsol, and corrected for its size, with r²SCAN's changes of energy in a larger supercell of 96 atoms", "program": "Our DFT code, after the semilocal runs in VASP 6.6.1, with our own scripts for the search, the relaxations and the size correction", "known_error": "As it's run here, 19 levels of single donors were 0.10 eV from measured ones on average, or 32% of their mean depth. It gave no value for 1 more, which may be the harder ones. The tests of the method as it's run here weren't blind: the calculation, and our rules for which values count, were refined after results on those cases had been seen, though nothing was fitted to them. With an earlier build of VASP, no larger supercell and the atoms held, a blind test missed our pass mark on 20 donors, whose depths were 0.13 eV from measured ones on average (59% of the mean depth)."}, "values": {"host_band_gap_eV": 2.31, "stable_charges": [1, 0], "transition_levels": [{"charges": "+1/0", "rests_on": "a hydrogen-like model with r²SCAN's band mass", "above_valence_band_eV": 2.16, "below_conduction_band_eV": 0.15, "kind": "shallow donor"}]}}, "DD-RSH-CAM": {"method": {"name": "DD-RSH-CAM supercell at one k-point, with the atoms relaxed from where r²SCAN left them after a search in PBEsol, and corrected for its size, with r²SCAN's changes of energy in a larger supercell of 96 atoms", "program": "Our DFT code, after the semilocal runs in VASP 6.6.1, with our own scripts for the search, the relaxations and the size correction", "known_error": "As it's run here, 20 levels of single donors were 0.15 eV from measured ones on average, or 50% of their mean depth, and mostly too deep. The tests of the method as it's run here weren't blind: the calculation, and our rules for which values count, were refined after results on those cases had been seen, though nothing was fitted to them. With an earlier build of VASP, no larger supercell and the atoms held, a blind test missed our pass mark on 17 donors, whose depths were 0.19 eV from measured ones on average (79% of the mean depth)."}, "values": {"host_band_gap_eV": 2.46, "stable_charges": [1, 0], "transition_levels": [{"charges": "+1/0", "rests_on": "a hydrogen-like model with r²SCAN's band mass", "above_valence_band_eV": 2.31, "below_conduction_band_eV": 0.15, "kind": "shallow donor"}]}}}, "agreement": "The functionals r²SCAN, HSE06 and DD-RSH-CAM agree that this defect can turn positive (a donor level), and that it is stable at a charge of +1 and 0. A level counts here however deep it is, and needn't dope the crystal. The one level that can be compared is (+1/0): r²SCAN, HSE06 and DD-RSH-CAM make it shallow by the same hydrogen-like model, and differ by under 1% of the gap. These results aren't independent: the hybrids start from r²SCAN's structures and spins, or from each other's, and try no other charge, and r²SCAN takes HSE06's band edges.", "formation_energy_from_the_elements_in_mid_gap": {"about": "The guest comes from its element at 0 K, and any atom that it replaces returns to its own, so no compound limits their chemical potentials. The Fermi level is in the middle of HSE06's gap, and each method has its own lowest charge there. The elements have r²SCAN's structures and magnetic orders in each method, but for weak moments and moves worth under 0.05 eV, and any change that r²SCAN found in a larger supercell is added in each. Unless it's noted otherwise, the r²SCAN and rev-vdW-DF2 values are VASP's, shifted by our DFT code's difference from it on single points in r²SCAN. The HSE06 value comes from the same code and supercells as its levels, with no dispersion forces. The rev-vdW-DF2 value comes from single points in VASP on r²SCAN's structures and spins, at each charge within 0.5 eV of the lowest in r²SCAN. HSE06's and rev-vdW-DF2's formation energies haven't been checked against measurements.", "r²SCAN": {"program": "VASP, shifted towards our DFT code", "charge": 1, "energy_eV": 0.66}, "HSE06": {"program": "our DFT code", "charge": 1, "energy_eV": 0.66, "by_charge_with_fermi_level_at_valence_band_top_eV": {"+1": -0.49}}, "rev-vdW-DF2": {"program": "VASP, shifted towards our DFT code", "charge": 1, "energy_eV": 0.55}, "agreement": {"on_the_sign": "they agree", "spread_eV": 0.11, "spread_as_percent_of_the_mean_size": 18}}, "explaining_quantities": {"about": "These are for the first supercell, and the charges that came out stable, except those whose energy is only an estimate. Each functional relaxes from the last one's structure, and stops once it's predicted to gain under 8 meV more (16 in r²SCAN, after its first step), so distances may be a few hundredths of an Å off its own minimum, or still the last one's. One k-point can split bonds that should be equal, by as much as 6% for a soft centre in a narrow gap, and so a splitting of that size doesn't show a real distortion. A guest's move off its site may be false too. Orbitals are Kohn–Sham ones at the supercell's one k-point, which misses the band edges, and count from that functional's own valence-band top with no correction for the cell's charge, so they aren't transition levels. The nearest atoms needn't all be bonded.", "host_band_edges_on_r²SCAN's_structure_with_the_mean_potentials_aligned": {"r²SCAN": {"valence_band_top_eV": 0.0, "conduction_band_bottom_eV": 1.94}, "HSE06": {"valence_band_top_eV": -0.29, "conduction_band_bottom_eV": 2.02}}, "host_static_permittivity_in_r²SCAN_principal_values": [10.0, 10.0, 10.0], "r²SCAN": {"moments_and_shares": "within VASP's atomic spheres", "nearest_atoms_of_the_replaced_atom_Å": {"P": [2.37, 2.37, 2.37, 2.37]}, "by_charge": {"+1": {"no_atom_moved_in_this_functional": true, "nearest_atoms_Å": {"P": [2.28, 2.28, 2.28, 2.28]}, "guest_off_its_site_Å": 0.01, "largest_move_of_a_host_atom_Å": 0.09, "the_cell's_moment_μB": 0, "highest_filled_orbital": {"eV": -0.56, "percent_on_the_guest": 0}, "lowest_empty_orbital": {"eV": 2.17, "percent_on_the_guest": 13}}}}, "HSE06": {"moments_and_shares": "Hirshfeld's and Voronoi's, in our DFT code", "nearest_atoms_of_the_replaced_atom_Å": {"P": [2.37, 2.37, 2.37, 2.37]}, "by_charge": {"+1": {"no_atom_moved_in_this_functional": true, "nearest_atoms_Å": {"P": [2.28, 2.28, 2.28, 2.28]}, "guest_off_its_site_Å": 0.01, "largest_move_of_a_host_atom_Å": 0.09, "the_cell's_moment_μB": 0, "highest_filled_orbital": {"eV": -0.6, "percent_on_the_guest": 0}, "lowest_empty_orbital": {"eV": 2.57, "percent_on_the_guest": 6}}}}, "DD-RSH-CAM": {"moments_and_shares": "Hirshfeld's and Voronoi's, in our DFT code", "nearest_atoms_of_the_replaced_atom_Å": {"P": [2.38, 2.38, 2.38, 2.38]}, "by_charge": {"+1": {"no_atom_moved_in_this_functional": true, "nearest_atoms_Å": {"P": [2.29, 2.29, 2.29, 2.29]}, "guest_off_its_site_Å": 0.01, "largest_move_of_a_host_atom_Å": 0.09, "the_cell's_moment_μB": 0, "highest_filled_orbital": {"eV": -0.59, "percent_on_the_guest": 0}, "lowest_empty_orbital": {"eV": 2.74, "percent_on_the_guest": 6}}}}}, "structure": {"host": {"relaxed_in": "r²SCAN", "relaxed_by": "our DFT code", "cell": {"a": 5.473}, "sites": [["Ga", "1a", 0, 0, 0], ["Al", "3c", 0, 0.5, 0.5], ["P", "4e", 0.2502, 0.2502, 0.2502]], "starting_structure": "an ordered model of a disordered alloy, made by putting other elements into a structure from the Materials Project or the Crystallography Open Database and relaxing it with the learned potential PET-OMat"}, "defect_in_r²SCAN": {"supercell_vectors_Å": [[-5.473, -5.473, 5.473], [-5.473, 5.473, 5.473], [-5.473, 0.0, -10.945]], "the_16_nearest_atoms_from_the_guest_by_charge_Å": {"+1": [["P", -1.32, 1.31, -1.32], ["P", 1.32, 1.32, 1.31], ["P", -1.32, -1.32, 1.31], ["P", 1.32, -1.32, -1.32], ["Al", 0.03, -2.72, 2.72], ["Al", -0.02, 2.72, 2.73], ["Al", -0.03, -2.73, -2.73], ["Al", 0.02, 2.72, -2.74], ["Al", 2.73, -2.73, 0.03], ["Al", 2.74, -0.03, 2.73], ["Al", -2.73, -2.73, -0.03], ["Al", 2.74, 2.73, -0.03], ["Al", -2.73, 0.03, 2.74], ["Al", -2.74, 2.73, 0.02], ["Al", -2.74, -0.03, -2.73], ["Al", 2.73, 0.03, -2.74]]}}}, "notes": {"on all the methods": ["Charges from +1 to −1 were calculated, in a supercell of 48 atoms whose images lie 9.5 Å apart. There, at one mean-value k-point, away from Γ, VASP relaxed 15 defect structures with PBEsol, and then, with r²SCAN, the best at each charge that the defect held. A relaxation stops, often at its first step in the second functional, once it is predicted to gain under 4 meV more in the first or 8 meV in the second (16 after its first step), and that gain is counted. One that runs out of steps may have up to 50 meV left. The size correction (after Kumagai and Oba) uses a static permittivity of 10.0. Of the structures in PBEsol, 4 began from random distortions, at a charge of +1. Where PBEsol left other forms near the best there, the lowest few were relaxed in r²SCAN too. That stage found no clearly lower state that is counted.", "Only the nearest neighbours are listed, so longer bonds may be left out.", "Every value leaves out spin–orbit coupling, which in r²SCAN narrows the host's gap by 0.02 eV (1%).", "The host was relaxed with its symmetry kept. On a coarser k-mesh that both codes took, VASP's gap with the supercell's PAW files differs from our DFT code's in HSE06 by +0.003 eV (+0.1%), and in DD-RSH-CAM by +0.009 eV (+0.4%).", "DD-RSH-CAM's share of exact exchange comes from the electronic permittivity in r²SCAN, and wasn't made self-consistent. Fitted to the screening in the random-phase approximation on r²SCAN's bands, its inverse range is 1.24 Å⁻¹.", "The search can still miss a lower structure. In 91 settled defects of a random sample, twelve further random starting structures at each charge that they held lowered the least energy at some Fermi level by over 0.1 eV in 11, in r²SCAN's first supercell. The median of those falls was 0.4 eV (17% of the gap), and the largest 1.9 eV. Counting unstable charges too, 27 of 424 states fell by over 0.1 eV. This record's values include no such further random structures.", "To scale any error here, 0.1 eV is 4.3% of this crystal's gap in HSE06. The tests and other runs of ours that the methods' notes cite mostly used earlier builds of the programs."], "on r²SCAN": ["Aligned by the mean electrostatic potential, HSE06's valence-band top lies 0.29 eV below r²SCAN's, and its conduction-band bottom 0.08 eV above r²SCAN's, whose gap is 1.94 eV with the supercell's settings. Unless it is said below, a deep level stays put while those edges move, so its depth changes by that edge's shift.", "With r²SCAN, VASP also relaxed the states that are stable or nearly so in a larger supercell, of 96 atoms whose images lie 13.4 Å apart, and corrected them likewise. That changed their energies by +0.01 eV at +1. The results include those changes, while the structures are the first cell's. Any other charge takes the change of the nearest one that was repeated. Counting from the valence-band top, the first cell alone gave (+1/0) shallow, about 0.15 eV from the conduction-band bottom by a hydrogen-like model.", "The level (+1/0) is shallow: no deeper state of its electron was found by a search that began in PBEsol, and a hydrogen-like model with a calculated band mass of 1.1 free-electron masses binds it by roughly 0.15 eV. No negative state was found to be stable in the gap (though the crossing (+1/−1) lies only 0.20 eV inside the conduction band).", "At a charge of +1, it has 4 P at 2.28 Å, where Ga had 4 P at 2.37 Å.", "At a charge of −1 it or the atoms near it can rearrange, but the best such structure that was found misses being stable by 0.55 eV where it comes nearest: it has 3 P at 2.29 Å, where Ga had 4 P at 2.37 Å (of which 1 P is now 3.51 Å away), and lies 1.2 Å off the site.", "These energies put the crystal 3 meV per atom above its competing phases of other formulas, which is within the functional's error, so it is taken as level with them, which narrows the chemical potentials' range or fixes them.", "With the Fermi level less than 1.18 eV above the valence-band top its energy is below zero, so it would form until it had pushed the Fermi level back.", "The chemical potentials rest on energies at 0 K in r²SCAN, by our DFT code, of the elements, the host and any competing phases, each relaxed within its symmetry and searched for lower magnetic states in small cells. Those phases were picked from lists of known and predicted crystals by earlier calculations and learned potentials' estimates, so one may have been missed. Unmeasured cells that seem to be only the host with a little of the guest weren't counted.", "The formation energy depends only on the difference between the two chemical potentials, and other pairs may give the same."], "on HSE06": ["Our DFT code then relaxed the perfect cell and three of the defect's structures in HSE06, on the same lattice. The perfect cell's atoms hardly moved. The valence-band top and the gap of 2.31 eV are HSE06's by our DFT code for the crystal's own cell, whose atoms were relaxed likewise, but on a k-mesh and with its symmetry kept. That hardly changed the gap.", "At each structure's end our DFT code searched for a lower electronic state, with the net spin free. The atoms were held in that search, so it can miss a state that is lower only once they have moved. For the states that count it found none more than 0.03 eV lower.", "With r²SCAN, VASP also relaxed the states that are stable or nearly so in a larger supercell, of 96 atoms whose images lie 13.4 Å apart, and corrected them likewise. That changed their energies by +0.01 eV at +1. HSE06 wasn't run in that cell, and its energies at those charges are given the same changes. Any other charge takes the change of the nearest one that was repeated.", "As the Fermi level rises through the gap, the defect's charge goes from +1 to 0. (+1/0) is shallow: no deeper state of its electron was found, and a hydrogen-like model with a calculated band mass of 1.1 free-electron masses binds it by roughly 0.15 eV. No negative state was found to be stable in the gap (though the crossing (+1/−1) lies only 0.19 eV inside the conduction band).", "Counting from the valence-band top, the study from r²SCAN's energies, in the same gap, has (+1/0) shallow, about 0.15 eV from the conduction-band bottom by a hydrogen-like model.", "At a charge of +1, it has 4 P at 2.28 Å, where Ga had 4 P at 2.37 Å.", "At a charge of −1 it can rearrange, but the best such structure that was found misses being stable by 0.52 eV where it comes nearest: it has 3 P at 2.28 Å, where Ga had 4 P at 2.37 Å (of which 1 P is now 3.45 Å away), and lies 1.2 Å off the site.", "The defect's own relaxation in HSE06 gained 0.00 eV at +1, 0.00 eV at 0 and 0.02 eV at −1.", "A shallow level's depth isn't the hybrid's own, since the model takes the mass and permittivity that the study in r²SCAN used."], "on DD-RSH-CAM": ["Our DFT code then relaxed the perfect cell and three of the defect's structures in DD-RSH-CAM, on the same lattice. The perfect cell's atoms moved by up to 0.01 Å, which gained 0.01 eV, and the defect's structures were given the same moves beforehand. The valence-band top and the gap of 2.46 eV are DD-RSH-CAM's by our DFT code for the crystal's own cell, whose atoms were relaxed likewise, but on a k-mesh and with its symmetry kept. That widened the gap by 0.01 eV. DD-RSH-CAM's share of exact exchange falls from 100% at short range to 13% at long range, which is the inverse of the crystal's electronic permittivity, and is half way between at 0.4 Å.", "At each structure's end our DFT code searched for a lower electronic state, with the net spin free. The atoms were held in that search, so it can miss a state that is lower only once they have moved. For the states that count it found none more than 0.03 eV lower.", "With r²SCAN, VASP also relaxed the states that are stable or nearly so in a larger supercell, of 96 atoms whose images lie 13.4 Å apart, and corrected them likewise. That changed their energies by +0.01 eV at +1. DD-RSH-CAM wasn't run in that cell, and its energies at those charges are given the same changes. Any other charge takes the change of the nearest one that was repeated.", "As the Fermi level rises through the gap, the defect's charge goes from +1 to 0. (+1/0) is shallow: no deeper state of its electron was found, and a hydrogen-like model with a calculated band mass of 1.1 free-electron masses binds it by roughly 0.15 eV. No negative state was found to be stable in the gap (though the crossing (+1/−1) lies only 0.14 eV inside the conduction band).", "Counting from the valence-band top, the study from r²SCAN's energies, in HSE06's gap of 2.3 eV, has (+1/0) shallow, about 0.15 eV from the conduction-band bottom by a hydrogen-like model.", "At a charge of +1, it has 4 P at 2.29 Å, where Ga had 4 P at 2.38 Å.", "At a charge of −1 it can rearrange, but the best such structure that was found misses being stable by 0.42 eV where it comes nearest: it has 3 P at 2.28 Å, where Ga had 4 P at 2.38 Å (of which 1 P is now 3.43 Å away), and lies 1.2 Å off the site.", "The defect's own relaxation in DD-RSH-CAM gained 0.00 eV at +1, 0.00 eV at 0 and 0.03 eV at −1.", "A shallow level's depth isn't the hybrid's own, since the model takes the mass and permittivity that the study in r²SCAN used."]}, "run_times": ["HSE06 single point, with a search for lower states, in our DFT code (48 atoms): 61 s on 8 vCPUs (AMD EPYC).", "HSE06 relaxation, with a search for lower states, in our DFT code, 4 runs (48 atoms): 26 to 91 s each on 8 vCPUs (AMD EPYC, Intel Xeon).", "HSE06 band edges of the host in our DFT code (8 atoms): 6 s on 16 vCPUs (AMD EPYC).", "HSE06 relaxation of the host's own cell in our DFT code (8 atoms): 13 s on 8 vCPUs (AMD EPYC).", "HSE06 band edges of the host in our DFT code (8 atoms): 11 s on 8 vCPUs (AMD EPYC).", "DD-RSH-CAM single point, with a search for lower states, in our DFT code (48 atoms): 70 s on 8 vCPUs (AMD EPYC).", "DD-RSH-CAM relaxation, with a search for lower states, in our DFT code, 4 runs (48 atoms): 40 to 218 s each on 8 vCPUs (AMD EPYC, Intel Xeon).", "DD-RSH-CAM band edges of the host in our DFT code (8 atoms): 5 s on 16 vCPUs (AMD EPYC).", "DD-RSH-CAM relaxation of the host's own cell in our DFT code (8 atoms): 17 s on 8 vCPUs (AMD EPYC).", "DD-RSH-CAM band edges of the host in our DFT code (8 atoms): 25 s on 8 vCPUs (Intel Xeon).", "HSE06 single point of a reference in our DFT code, 2 runs (2 to 4 atoms): 7 to 23 s each on 8 vCPUs (AMD EPYC).", "r²SCAN single point, with a search for lower states, in our DFT code, 2 runs (48 atoms): 26 s each on 8 vCPUs (AMD EPYC, Intel Xeon).", "r²SCAN single point of a reference in our DFT code, 2 runs (2 to 4 atoms): 2 to 6 s each on 8 vCPUs (AMD EPYC)."]}